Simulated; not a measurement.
{"formula": "CsDyMgTe3", "space_group": "Cmcm", "property": "refractive index and optical absorption", "method": {"name": "r²SCAN+rVV10 by independent particles, moved to HSE06's gap, without excitons, local fields, phonons or spin–orbit coupling", "program": "our DFT code", "known_error": "We have no test with 4f electrons held in the core, and in our tests on 54 other crystals with direct gaps over 1.2 eV, it missed the refractive index measured below the gap by 3% on average."}, "notes": ["If p, d or f levels of Te form a band edge, spin–orbit coupling mixes them, which can shrink the spread between polarisations. The 4f electrons of Dy are held in the core, so every transition from or to them is missing, and the real crystal can absorb light below these onsets.", "The onsets share the error of HSE06's gap. In our tests on six semiconductors with 4f electrons in the core, HSE06's gap was narrower than the measured one, mostly an edge of absorption, by 0.35 eV on average and by up to 0.6.", "Coordinates of k are in the reciprocal axes of the conventional cell.", "The remaining notes are on the crystal's structure and ground state.", "Dy is calculated as trivalent, with its 4f electrons held in the core, so their moment and levels are left out. Its PAW file is pslibrary's, regenerated with an added f projector that was set by agreement with VASP.", "The gap in r²SCAN+rVV10 is typically 20 to 30% too narrow, by our tests.", "With spin–orbit coupling a gap in r²SCAN+rVV10 is usually too narrow, so it needn't be nearer the real one than the gap without.", "The ground state's values with spin–orbit coupling are our DFT code's without it, plus the changes that VASP finds in r²SCAN, since our DFT code can't add it with our PAW files that hold 4f electrons in the core."], "caution": "Some of these results are doubtful; see the notes after them.", "structure": {"cell": {"a": 4.495, "b": 16.725, "c": 11.793}, "sites": [["Cs", "4c", 0, 0.2555, 0.25], ["Dy", "4a", 0, 0, 0], ["Mg", "4c", 0, 0.5396, 0.25], ["Te", "4c", 0, 0.9397, 0.25], ["Te", "8f", 0, 0.3768, 0.5495]], "relaxed_in": "r²SCAN+rVV10", "starting_structure": "a calculated one, made by putting other elements into a structure from the Materials Project or the Crystallography Open Database and relaxing it with the learned potential PET-OMat"}, "values": {"refractive_index_at_long_wavelengths": 2.42, "electronic_permittivity": 5.84, "refractive_index_at_589_nm": 2.65, "refractive_index_at_589_nm_by_polarisation": {"along a": 2.76, "along b": 2.51, "along c": 2.68}, "birefringence_at_long_wavelengths": 0.128, "birefringence_at_589_nm": 0.254, "abbe_number": null, "onset_of_direct_absorption_at_1_per_μm_eV": 2.48, "onset_above_band_gap_eV": 0.13, "onset_of_direct_absorption_at_10_per_μm_eV": 3.04, "direct_absorption_at_589_nm_per_μm": 0, "efficiency_of_an_ideal_solar_cell_0.5_μm_thick_by_direct_absorption_percent": 11.9}, "ground_state": {"method": "r²SCAN+rVV10", "program": "our DFT code", "energy_above_hull_meV_per_atom": 0, "magnetic_order_without_4f_moments": "none"}, "notes_on_the_results": {"notes": ["Every transition is moved up by 0.37 eV, which makes the least direct gap 2.48 eV, as in HSE06. The band gap in HSE06 is 2.36 eV, and without phonons nothing is absorbed between the two.", "The transition across r²SCAN+rVV10's least direct gap, at the zone-boundary point k = (0, 1, 0), is allowed: its Kane energy 2|p|²/m is 1.48 eV, as a mean over polarisations (4.4 along a, 0.00 along b and 0.00 along c).", "Some polarisation reaches 1 per μm at 2.48 eV, and at 3.01 eV all of them do, a spread of 0.53 eV. By axis, it is first reached at 2.48 eV along a, 2.78 eV along b and 3.01 eV along c.", "Up to 9 eV, the mean ε₂, smoothed by 0.1 eV, has peaks of 8.3 at 3.8 eV and 9.7 at 5.5 eV.", "The mean index rises by 0.3126 from 656 to 486 nm, for an Abbe number of 5.3, which doesn't count, since the crystal absorbs at or near those wavelengths.", "Sunlight (AM1.5G) offers 8.1 mA/cm² above the band gap of 2.36 eV, of which a film 500 nm thick on a mirror, with no reflection at its front, absorbs 6.3 by direct transitions. With only the radiative loss of a perfect absorber with that gap, a film's efficiency would be 11.9%.", "Spin–orbit coupling, which is left out, narrows the least direct gap by an estimated 0.26 eV, and may move the onsets by as much.", "The remaining notes are on the crystal's structure and ground state.", "The ground state's band edges weren't searched for again with spin–orbit coupling, so its gap with that may be too wide."]}, "run_times": {"this_property": ["Our DFT code, HSE06 single point with band energies (12 atoms, 24 k-points, bands at 3 k-points): 3.0 min on 16 vCPUs (Intel Xeon).", "Our DFT code, r²SCAN+rVV10 single point with independent-particle optics (12 atoms, 40 k-points, 20-point k-mesh for the optics, 163 bands, k·p interpolation between the k-points): 1.9 min on 4 vCPUs (Intel Xeon).", "Our DFT code, r²SCAN+rVV10 single point with independent-particle optics (12 atoms, 40 k-points, 1 k-point for the optics, 36 empty bands): 63 s on 4 vCPUs (Intel Xeon).", "Together these used 60 vCPU-minutes."]}}